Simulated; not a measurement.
{"formula": "RbAs", "space_group": "P2_12_12_1", "property": "orbital make-up of the electronic states", "method": {"name": "r²SCAN+rVV10, with Löwdin's projections of the states", "program": "our DFT code", "known_error": "In our tests on 61 crystals, our DFT code and VASP agreed within 0.05 eV on a centre and 1 point on a share nine times in ten, but another choice of orbitals often changes a share by 10 to 60% of itself, and typically moves a centre by 0.1 eV, or by 0.3 for an early metal's d and 0.7 for a metal's p."}, "notes": ["Our DFT code projects the states on free atoms' orbitals, made orthogonal by Löwdin's method, and our own script averages over energy, so counts and shares are approximate.", "A shell's centre is the mean energy of the middle 80% of its filled states, over all its element's atoms, and its marks are the means around their 10% and 90% points. Its count includes its share of the bonds, so a formally empty shell has one too.", "Energies are from the valence-band top, and states are counted down to −17 eV. A shell may have gaps between its marks, so its centre is a mean and needn't be a level. Weight in a distant band can pull a mark far out, and the centre too.", "The shares of the highest filled and the lowest empty state are means over any states that are degenerate with them. Those within 0.3 eV can differ, since a flatter band nearby can outweigh that state.", "The rest of the states lies in shells that aren't named, such as most elements' outer s, or in no orbital, as between the atoms. Most metals' empty p shells aren't projected on, so their neighbours' counts and shares take in part of that weight.", "These states are calculated without spin–orbit coupling, which would split Rb 4p."], "caution": "The crystal's structure or ground state is in some doubt; see the notes after the results.", "values": {"filled_shells": {"Rb 4p": {"electrons_per_atom": 6.0, "centre_eV": -12.15, "lower_mark_eV": -12.5, "upper_mark_eV": -11.8}, "As 4s": {"electrons_per_atom": 1.7, "centre_eV": -10.14, "lower_mark_eV": -12.9, "upper_mark_eV": -6.3}, "As 4p": {"electrons_per_atom": 3.9, "centre_eV": -2.11, "lower_mark_eV": -6.3, "upper_mark_eV": -0.4}}, "shares_within_0.3_eV_of_the_valence_band_top_percent": {"As 4p": 89, "As 4s": 1, "the rest": 10}, "shares_within_0.3_eV_of_the_conduction_band_bottom_percent": {"As 4p": 52, "As 4s": 13, "the rest": 35}, "shares_of_the_highest_filled_state_percent": {"As 4p": 90, "the rest": 10}, "shares_of_the_lowest_empty_state_percent": {"As 4p": 50, "As 4s": 13, "the rest": 36}}, "structure": {"cell": {"a": 6.56, "b": 6.88, "c": 11.98}, "sites": [["Rb", "4a", 0.0959, 0.1122, 0.4153], ["Rb", "4a", 0.1723, 0.3378, 0.78], ["As", "4a", 0.0913, 0.5727, 0.5286], ["As", "4a", 0.1738, 0.1811, 0.1086]], "relaxed_in": "r²SCAN+rVV10", "starting_structure": "a measured one from the Crystallography Open Database"}, "ground_state": {"method": "r²SCAN+rVV10", "program": "our DFT code", "energy_above_hull_meV_per_atom": 0, "magnetic_order": "none"}, "notes_on_the_results": {"notes": ["The highest energy at which Rb 4p holds most of the states is −11.41 eV, with no empty range between that and the next filled states.", "The remaining notes are on the crystal's structure and ground state.", "At its size, the gap in r²SCAN+rVV10 is typically 20 to 40% too narrow, by our tests, and can be under half the real one."]}, "run_times": {"this_property": ["Our DFT code, r²SCAN+rVV10 single point with density of states (16 atoms, 75 k-points, 360-point k-mesh for the density of states): 3.0 min on 16 vCPUs (Intel Xeon)."]}}